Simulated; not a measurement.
{"formula": "Ni4Pd5Cu", "space_group": "P4/mmm", "property": "plasma frequency and Fermi velocity", "method": {"name": "r²SCAN", "program": "The DFT code and BoltzTraP2 26.3.1", "known_error": "In our tests on 28 metals, its plasma frequencies missed the measured ones by 13% in the median and were mostly too high, most of all in the magnets Fe and FeSn, at 1.7 and 2.6 times the measured."}, "notes": ["BoltzTraP2 interpolated the bands from 180 irreducible k-points. The sums over the Fermi surface are at 300 K, without spin–orbit coupling. The plasma frequency is Drude's, unscreened. All electrons are taken to have one mean free path λ, which isn't calculated. Correlations that make electrons heavier are left out.", "These are the figures of the magnetic order that is given, and can change much with that order.", "The remaining notes are on the crystal's structure and ground state.", "r²SCAN can give a metal moments that are too large, or that the real one lacks, and can choose the wrong order."], "caution": "The crystal's structure or ground state is in some doubt; see the notes after the results.", "values": {"plasma_frequency_eV": 6.03, "rms_fermi_velocity_1e5_m_per_s": 4.04, "resistivity_times_mean_free_path_1e-16_ohm_m2": 7.62, "lowest_plasma_frequency_eV": 5.47, "highest_plasma_frequency_eV": 6.29, "resistivity_times_mean_free_path_along_best_axis_1e-16_ohm_m2": 6.29, "resistivity_times_mean_free_path_along_worst_axis_1e-16_ohm_m2": 13.2, "spin_polarisation_of_current_percent": 48}, "structure": {"cell": {"a": 2.705, "c": 17.765}, "sites": [["Ni", "2g", 0, 0, 0.0995], ["Ni", "2g", 0, 0, 0.2993], ["Pd", "1c", 0.5, 0.5, 0], ["Pd", "2h", 0.5, 0.5, 0.1997], ["Pd", "2h", 0.5, 0.5, 0.398], ["Cu", "1b", 0, 0, 0.5]], "relaxed_in": "r²SCAN", "starting_structure": "a calculated one from the Alexandria database"}, "ground_state": {"method": "r²SCAN", "program": "dft", "energy_above_hull_meV_per_atom": 45, "magnetic_order": "ferromagnetic", "kind_of_order_is_decided_in_this_method": false}, "notes_on_the_results": {"notes": ["The plasma frequency is 6.29 eV in the ab plane and 5.47 along c, with a root mean square of 6.03.", "The resistivity times λ is 6.29 × 10⁻¹⁶ Ω m² in the ab plane and 13.2 along c, with a harmonic mean of 7.62.", "The mean plasma frequency is 5.19 eV for the majority spin and 3.06 eV for the minority spin, which add in squares. In these sums the two spins have 0.15 and 0.96 states per eV and atom, with root-mean-square velocities of 9.54 and 2.21 × 10⁵ m/s. With one relaxation time, the current's spin polarisation is 48%, in favour of the majority spin.", "The remaining notes are on the crystal's structure and ground state.", "The crystal's relaxation moved far from the starting structure.", "The magnetic order is undecided, since the lowest states are too close to rank with confidence."]}, "run_times": {"this_property": ["r²SCAN single point with band energies, 3 runs (10 atoms, 676 k-points, spin-polarised): from 23 s (bands at 77 k-points) to 72 s (bands at 320 k-points) on 16 vCPUs (Intel Xeon), summing to 2.0 min.", "BoltzTraP2, band interpolation and Boltzmann transport, 2 runs (10 atoms, 35 bands): 44 s (180 irreducible k-points) and 51 s (77 irreducible k-points) on 4 vCPUs (AMD EPYC).", "Together these used 38 vCPU-minutes."]}}